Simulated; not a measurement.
{"formula": "LaYS2F2", "space_group": "P4mm", "property": "infrared spectrum", "method": {"name": "r²SCAN, from the harmonic vibrations at Γ and the Born charges", "program": "dft", "known_error": "In our tests of r²SCAN on 200 measured infrared and Raman lines of 41 crystals, half of the frequencies were within 1.6% and nine in ten within 7%, soft ones worst, but no intensity was compared with a measurement."}, "notes": ["By symmetry, the optical modes are B1, seen in Raman spectra alone; and 4A1 + 5E, seen in both Raman and infrared spectra.", "Only a few kinds of bond are examined in naming a mode's motion, so it may also stretch others.", "The lines are at their harmonic, transverse frequencies. Stability away from Γ wasn't calculated. Intensities are areas, averaged over directions and for a mole of the formula as it's written. A relative one has the largest as 100, and is null where symmetry forbids the line. Brackets give the direction of the field that is absorbed. Only the main shares of the kinetic energy are given.", "The remaining notes are on the crystal's structure and ground state.", "The gap in r²SCAN is typically 20 to 30% too narrow, by our tests."], "caution": "Some of these results are doubtful; see the notes after them.", "values": {"infrared_active_lines": 9, "strongest_line_cm-1": 193, "its_intensity_km_per_mol": 932, "total_intensity_km_per_mol": 2912, "highest_polar_longitudinal_frequency_cm-1": 413, "lines": [{"frequency_cm-1": 94, "symmetry": "E (⊥ c)", "relative_intensity": 6, "raman_active": true, "kinetic_energy": "Y 60%, La 34%"}, {"frequency_cm-1": 179, "symmetry": "E (⊥ c)", "relative_intensity": 79, "raman_active": true, "kinetic_energy": "F 83%", "motion": "stretches Y–F"}, {"frequency_cm-1": 186, "symmetry": "A1 (∥ c)", "relative_intensity": 3, "raman_active": true, "kinetic_energy": "Y 63%, La 35%"}, {"frequency_cm-1": 193, "symmetry": "E (⊥ c)", "relative_intensity": 100, "raman_active": true, "kinetic_energy": "S 80%"}, {"frequency_cm-1": 194, "symmetry": "A1 (∥ c)", "relative_intensity": 86, "raman_active": true, "kinetic_energy": "S 47%, F 22%, La 22%"}, {"frequency_cm-1": 243, "symmetry": "E (⊥ c)", "relative_intensity": 16, "raman_active": true, "kinetic_energy": "S 90%"}, {"frequency_cm-1": 256, "symmetry": "B1", "relative_intensity": null, "raman_active": true, "kinetic_energy": "F 100%", "motion": "stretches La–F and Y–F"}, {"frequency_cm-1": 267, "symmetry": "A1 (∥ c)", "relative_intensity": 0, "raman_active": true, "kinetic_energy": "S 98%"}, {"frequency_cm-1": 308, "symmetry": "E (⊥ c)", "relative_intensity": 7, "raman_active": true, "kinetic_energy": "F 95%", "motion": "stretches La–F"}, {"frequency_cm-1": 352, "symmetry": "A1 (∥ c)", "relative_intensity": 16, "raman_active": true, "kinetic_energy": "F 65%, S 35%"}]}, "structure": {"cell": {"a": 3.919, "c": 6.918}, "sites": [["La", "1a", 0, 0, 0], ["Y", "1b", 0.5, 0.5, 0.4581], ["S", "1a", 0, 0, 0.5713], ["S", "1b", 0.5, 0.5, 0.8659], ["F", "2c", 0.5, 0, 0.2359]], "relaxed_in": "r²SCAN", "starting_structure": "a calculated one from the Open Quantum Materials Database"}, "ground_state": {"method": "r²SCAN", "program": "dft", "energy_above_hull_meV_per_atom": 32, "magnetic_order": "none"}, "notes_on_the_results": {"notes": ["The second strongest line, at 194 cm⁻¹, is 86% as strong as the strongest, so a small error could make them change places.", "The Born charges, as means over directions and each element's atoms, are 4.13 for La, 4.00 for Y, −2.36 for S and −1.70 for F. A line's dipole needn't follow from the mean Born charges, since their principal values run from −2.78 to −1.56 for S and from −2.33 to −1.27 for F."]}, "run_times": {"this_property": ["r²SCAN DFPT Γ-point phonons, permittivity and Born charges with their ground state (6 atoms, 128 k-points, further k-points of its own for the field's response): 78 s on 4 vCPUs (Intel Xeon)."]}}